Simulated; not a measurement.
{"formula": "V6O13", "space_group": "C2/m", "property": "the elastic constants, and the bulk, shear and Young's moduli", "method": {"name": "small strains, starting from the crystal as relaxed in r²SCAN+D3", "program": "our DFT code", "run_in": "r²SCAN+D3", "as_run": ["Our DFT code strained the relaxed crystal, in r²SCAN+D3."], "in_general": "The cell is strained slightly along each independent direction, its atoms are relaxed, and the elastic constants are read from the stresses, in the ground state's own method and magnetic order. The moduli are Hill's means for a dense polycrystal at 0 K. They say how a perfect crystal gives at first, and nothing of when it yields or breaks. Our DFT code, VASP or ABINIT gives the forces and stresses, and our own scripts fit the constants to them. Outside our DFT code they also relax the atoms, and they correct VASP's stress for its cutoff.", "caveats": ["The ground state's runs didn't search the filling of the open d or f shell, so a state of lower energy, perhaps with a gap, may have been missed."]}, "notes": ["Our DFT code strained the relaxed crystal, in r²SCAN+D3."], "values": {"bulk_modulus_in_GPa": 190, "shear_modulus_in_GPa": 75, "Young's_modulus_in_GPa": 200}, "structure": {"cell": {"a": 11.84, "b": 3.649, "c": 10.098, "beta": 100.75}, "sites": [["V", "4i", 0.0878, 0, 0.6376], ["V", "4i", 0.1471, 0, -0.0007], ["V", "4i", 0.2102, 0, 0.363], ["O", "2a", 0, 0, 0], ["O", "4i", 0.063, 0, 0.4079], ["O", "4i", 0.1136, 0, 0.8038], ["O", "4i", 0.1766, 0, 0.198], ["O", "4i", 0.2515, 0, 0.5936], ["O", "4i", 0.3201, 0, 0.999], ["O", "4i", 0.3795, 0, 0.386]], "relaxed_in": "r²SCAN+D3", "starting_structure": "a measured one from the Crystallography Open Database"}, "notes_on_the_results": {"notes": ["Elastic constants in GPa (atoms relaxed under strains of about 2%, x along a and y in the plane of a and b): C₁₁ = 329, C₁₂ = 164, C₁₃ = 104, C₂₂ = 372, C₂₃ = 106, C₃₃ = 286, C₄₄ = 63.9, C₅₅ = 67.3, C₆₆ = 54.9, C₁₅ = 0.8, C₂₅ = −0.4, C₃₅ = 6.9, C₄₆ = −1.7.", "A polycrystal, by Hill's mean: bulk modulus 190 GPa, shear modulus 75.4 GPa, Young's modulus 200 GPa, Poisson's ratio 0.32."]}, "run_times": {"this_calculation": ["Our DFT code, r²SCAN+D3 relaxation in a fixed cell for the elastic constants, 9 runs (19 atoms, 1,350 k-points, spin-polarised): from 5.8 min (4 steps) to 25 min (9 steps) on 16 vCPUs, summing to 2.3 h."]}}